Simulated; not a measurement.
{"title": "HF breaking the last Ge–Ge back bond of (*Ge)GeH(OH)₂, on Ge(111), with one H on each top Ge atom", "sort": "cleavage of the last back bond", "process": "chemical etching, by neutral molecules or atoms in a vacuum, with no ions, light or solvent", "equation": "(*Ge)GeH(OH)₂ + HF(g) → *GeH + GeHF(OH)₂(g)", "notation": "A star marks an atom that is bound to the rest of the solid, a dot a dangling bond, and (g) one molecule or atom in the gas.", "surface": "Ge(111), with one H on each top Ge atom. In place of one H, a further Ge atom with H, OH and OH was bound to the surface.", "molecules": ["HF, hydrogen fluoride"], "series": [{"series": "A molecule breaks one of a surface atom's bonds (the proton's relay: none; the surface: Ge(111), with one H on each top Ge atom; the site: 1; the bond: to *Ge (a back bond); the atom's end groups: H(OH)₂; the atom's bonds to the solid: 1; the added atom: Ge)", "what_changes": "the etchant", "here": "HF"}, {"series": "A molecule breaks one of a surface atom's bonds (the etchant: HF; the surface: Ge(111), with one H on each top Ge atom; the site: 1; the bond: to *Ge (a back bond); the atom's end groups: H(OH)₂; the atom's bonds to the solid: 1; the added atom: Ge)", "what_changes": "the proton's relay", "here": "none"}, {"series": "A molecule breaks one of a surface atom's bonds (the etchant: HF; the proton's relay: none; the surface: Ge(111), with one H on each top Ge atom; the site: 1; the bond: to *Ge (a back bond); the atom's bonds to the solid: 1; the added atom: Ge)", "what_changes": "the atom's end groups", "here": "H(OH)₂"}], "method": {"slab": "The slab was cut from the bulk crystal, with 3 bilayers and an H-capped back. The lowest bilayer and its H are held. For this record DFT relaxed all but the 27 held atoms of the slab's 77 (Ge₅₅H₂₀O₂), in a periodic cell of 12.00 by 12.00 Å at 120° (1.25 nm²) that is 27.5 Å high. The cell's sides and the held atoms' places were set beforehand, with our DFT code, another plane-wave PAW code.", "dft": "Plane-wave PAW DFT in VASP 6.6.1, with a cutoff of 500 eV, a 2×2 mesh of k-points shifted from Γ by 0.5 and 0.5 of a step, Gaussian smearing of 0.01 eV and a dipole correction. Each gas is one molecule in a box, at the same cutoff. The PAW datasets are VASP's F_GW_new, Ge_GW, Ge_d, H_GW and O_GW_new, whose projectors are applied in real space on slabs. Of an element's two, the one with the d shell as valence is for its atoms in the bonds that the search named, those that leave, those bound to N, O or F before the step, and a gas's. Structures were converged on r²SCAN+rVV10's own forces, to 0.045 eV/Å unless a doubt says otherwise, by our optimiser, in which a learned potential only chooses the next point. Each energy is then a single point from a fresh start, with its total moment held at a whole number. Where a closed shell on a slab had orbitals that polarise easily, or a narrow gap, a start with opposed moments was tried too, and a triplet if that won, if the gap was narrow or, in r²SCAN+rVV10, if one atom had filled and empty levels close together. A molecule with a small gap was tried at other total moments. Other methods began from r²SCAN+rVV10's moments, and on a slab kept an open shell's total. The lowest state is given, and that search can miss a lower one. The values in HSE06-D3(BJ), rev-vdW-DF2 and RPBE are such single points on r²SCAN+rVV10's structures, and not those methods' own minima or saddles. RPBE has no dispersion term, so can put a state that dispersion binds, as it does a large adsorbed molecule, far too high. Short launches in RPBE start each run, seed its spins, and print the charges of r²SCAN+rVV10's orbitals, which they then hold still. Their energies and forces, of which VASP can warn, aren't used. HSE06's exact exchange is on VASP's coarser grid (PRECFOCK = Fast), which by an estimate puts about 1% of such cases off by 0.02 to 0.05 eV, or over 10% of a small value.", "search": "Paths were searched with the potential PET-MAD (PET-MAD-S 1.6, learned from r²SCAN without spin), with D3(BJ) added. From 1 choice of reacting atoms it relaxed 112 poses with the bonds half made, tried to climb from 16 of them to saddles, and drove the bonds from 10 other starts, and found 21 paths, repeats included. 4 of the lowest paths were then tried in DFT. The record gives one that runs downhill from the gas if there is one, and otherwise the lowest, preferring those without side reactions. Each saddle has a negative curvature in DFT, and was followed down on both sides. A lower path, or another reaction altogether, may exist. Any barrier between the gas and the path's start wasn't searched for in DFT. Beside those counts, a second search from 40 new starts, with another learned potential, offered DFT two further paths. The lowest product was also sought by a second search, from new starts.", "clusters": "A value “on a cluster” is the slab's in HSE06-D3(BJ), plus the named method's less HSE06-D3(BJ)'s on H13FGe5O2, which is cut from each structure around the reacting atoms, with H on its 9 cut bonds. A gas is its own cluster. Those runs are PySCF's, all-electron and scalar-relativistic (X2C), with density fitting and no counterpoise correction. The functionals are in x2c-TZVPPall with added diffuse functions, and the VV10 and rVV10 terms are evaluated on densities that were converged without them. Whatever the cluster leaves out, such as most of a molecule's binding by dispersion, stays the hybrid's. As a test of the cut, the change from r²SCAN+rVV10 to HSE06-D3(BJ) in the barrier differs by 0.00 eV between cluster and slab, or 0% of that value. In six steps of deposition, ωB97M-V's values on a cluster lay a mean 0.07 eV (6%) from its values on the whole slab in our DFT code, mostly binding more, and 0.19 eV (25%) for one adsorption.", "zero_point_terms": "They are harmonic, from the vibrations of 12 atoms at and around the reacting bonds, with all the others held. DFT's are from central differences of 0.03 Å, which soften the turning of an X–H, so that a free H₂'s or HF's reads up to about 200i cm⁻¹. "}, "known_errors": ["Where 17 saddles from the same search were set against experiments, mostly for small molecules on silicon and metals, r²SCAN+rVV10's energy from the gas was off by 0.38 eV on average (70% of their mean size), and too low in 16. Against seven measured activation energies of eliminations from silanes, halodisilanes and germanes in the gas, r²SCAN+rVV10 with zero-point terms was off by 0.18 eV on average (8%), and missed our mark on the changes between like reactions (0.28 eV off, or about 100% of their mean size). On those molecules ωB97M-V (7%) and CCSD(T) (5%) met our marks. The highest step of one atom's removal didn't predict the measured activation energies of eight whole etches of Si and SiO₂, and missed our mark. Three of those, all by halogens or their atoms, had a stage for which no path to a stable product was found, and the other five were off by 0.8 eV on average (about 80%). These checks, and any counts of repeated searches, are from calculations in our DFT code, another code. The quickest 26 of 28 steps that were searched afresh in both codes had the same sort of outcome, though in one a search found only a part of the path. Their r²SCAN+rVV10 barriers and other energies differed by a mean 0.018 eV (under 2%), and by at most 0.05 eV but for two reaction energies (0.13 and 0.28 eV), whose searches probably found different products. The other 2 weren't compared.", "In a random 44 steps with a whole barrier, a harder search from another seed moved that by a mean 0.04 eV (3%), and lowered no highest saddle by over 0.05 eV, but in two it found only a barrier 0.3 or 0.5 eV (5 or 48%) higher. Of eight with a partial or stray path, it lowered one by 1.05 eV (75% of those barriers' mean). Of 11 with no barrier, it gave a saddle in one. ", "Energies are electronic ones, extrapolated to no smearing, with no zero-point, thermal or entropy terms and no spin–orbit coupling. They hold for this slab and coverage, and the slab's size wasn't varied for this case."], "reacting_bonds": {"mechanism_searched": "The reacting Ge atom gains F, and the Ge atom from which it parts gains H.", "site_and_mechanism": "directly", "bonds_to_form": ["Ge72–F78", "Ge46–H79"], "bonds_to_break": ["F78–H79", "Ge72–Ge46"]}, "outcome": "One saddle was found on the path.", "values": [{"quantity": "barrier", "definition": "The energy of the saddle less that of the adsorbed complex. The path itself starts 0.35 eV above the latter, and no barrier between those two was calculated.", "eV": {"r²SCAN+rVV10": 1.85, "HSE06-D3(BJ)": 2.03, "rev-vdW-DF2": 1.77, "RPBE": 1.84, "ωB97M-V on a cluster": 2.07}, "agreement": "The slab's 3 methods with dispersion span 0.26 eV, or 14% of r²SCAN+rVV10's value.", "zero_point_term_to_add_eV": {"r²SCAN+rVV10": -0.15}}, {"quantity": "saddle's energy from the gas", "definition": "The energy of the saddle less that of the reactants apart. It's negative where the saddle lies below the gas's level.", "eV": {"r²SCAN+rVV10": 1.27, "HSE06-D3(BJ)": 1.53, "rev-vdW-DF2": 1.26, "RPBE": 1.59, "ωB97M-V on a cluster": 1.61}, "agreement": "The slab's 3 methods with dispersion agree on the sign, and span 0.27 eV, or 21% of r²SCAN+rVV10's value. RPBE, without dispersion, has the same sign as r²SCAN+rVV10.", "zero_point_term_to_add_eV": {"r²SCAN+rVV10": -0.05}}, {"quantity": "reverse barrier", "definition": "The energy of the saddle less that of the path's end.", "eV": {"r²SCAN+rVV10": 1.61, "HSE06-D3(BJ)": 1.68, "rev-vdW-DF2": 1.46, "RPBE": 1.69, "ωB97M-V on a cluster": 1.91}, "agreement": "The slab's 3 methods with dispersion span 0.22 eV, or 14% of r²SCAN+rVV10's value.", "zero_point_term_to_add_eV": {"r²SCAN+rVV10": -0.05}}, {"quantity": "adsorption energy", "definition": "The energy of the adsorbed complex less that of the reactants apart. It's negative where the gas binds, before it reacts. Only places near the reacting sites were searched.", "eV": {"r²SCAN+rVV10": -0.58, "HSE06-D3(BJ)": -0.5, "rev-vdW-DF2": -0.51, "RPBE": -0.25, "ωB97M-V on a cluster": -0.46}, "agreement": "The slab's 3 methods with dispersion agree on the sign, and span 0.08 eV, or 14% of r²SCAN+rVV10's value. RPBE, without dispersion, has the same sign as r²SCAN+rVV10.", "zero_point_term_to_add_eV": {"r²SCAN+rVV10": 0.1}}, {"quantity": "reaction energy", "definition": "The energy of the products apart less that of the reactants apart. It's negative where the step releases energy. The surface after was relaxed from this path's end, and may not be in its lowest form.", "eV": {"r²SCAN+rVV10": -0.09, "HSE06-D3(BJ)": 0.12, "rev-vdW-DF2": -0.01, "RPBE": -0.39, "ωB97M-V on a cluster": -0.04}, "agreement": "The slab's 3 methods with dispersion disagree on the sign, and span 0.21 eV. RPBE, without dispersion, has the same sign as r²SCAN+rVV10.", "zero_point_term_to_add_eV": {"r²SCAN+rVV10": -0.01}}, {"quantity": "reaction energy before anything leaves", "definition": "The energy of the path's end less that of the reactants apart.", "eV": {"r²SCAN+rVV10": -0.34, "HSE06-D3(BJ)": -0.15, "rev-vdW-DF2": -0.2, "RPBE": -0.1, "ωB97M-V on a cluster": -0.3}, "agreement": "The slab's 3 methods with dispersion agree on the sign, and span 0.19 eV, or 56% of r²SCAN+rVV10's value. RPBE, without dispersion, has the same sign as r²SCAN+rVV10.", "zero_point_term_to_add_eV": {"r²SCAN+rVV10": 0.0}}, {"quantity": "desorption energy of what leaves", "definition": "The energy of the products apart less that of the path's end. It includes the surface's relaxation afterwards, and no barrier to it was searched for.", "eV": {"r²SCAN+rVV10": 0.25, "HSE06-D3(BJ)": 0.27, "rev-vdW-DF2": 0.19, "RPBE": -0.29, "ωB97M-V on a cluster": 0.26}, "agreement": "The slab's 3 methods with dispersion agree on the sign, and span 0.08 eV, or 32% of r²SCAN+rVV10's value. RPBE, without dispersion, has the opposite sign to r²SCAN+rVV10.", "zero_point_term_to_add_eV": {"r²SCAN+rVV10": -0.01}}], "rate_constants": {"about": "log₁₀ of rates in s⁻¹ over one saddle at one site, by harmonic transition-state theory. Each takes its method's energies, and r²SCAN+rVV10's quantum vibrations of the atoms that the zero-point terms cover, with those under 50 cm⁻¹ raised to that. The spread is that of the methods with dispersion. It isn't the whole error, since tunnelling, other paths, anharmonic motion and the other atoms' entropy are left out. None is given where a barrier is too low for the theory, or from a molecule that the method binds by under 3kT. They haven't been checked against measurements, and aren't rates of growth or etching.", "tables": [{"of": "From the gas over the saddle. It's for a free site and an ideal gas at 1 Torr, and holds while adsorbed molecules mostly desorb again. None is given where they would mostly fill the site.", "rates": [{"celsius": 25, "log10_per_second": {"r²SCAN+rVV10": -17.6, "HSE06-D3(BJ)": -22.1, "rev-vdW-DF2": -17.4, "RPBE": -23.1, "ωB97M-V on a cluster": -23.4}, "spread_in_decades": 6.0}, {"celsius": 250, "log10_per_second": {"r²SCAN+rVV10": -9.0, "HSE06-D3(BJ)": -11.5, "rev-vdW-DF2": -8.8, "RPBE": -12.1, "ωB97M-V on a cluster": -12.2}, "spread_in_decades": 3.4}, {"celsius": 600, "log10_per_second": {"r²SCAN+rVV10": -4.2, "HSE06-D3(BJ)": -5.8, "rev-vdW-DF2": -4.2, "RPBE": -6.1, "ωB97M-V on a cluster": -6.2}, "spread_in_decades": 2.0}]}, {"of": "From the adsorbed complex over the saddle. The molecule can desorb instead, so this doesn't rank gases by how readily they react.", "rates": [{"celsius": 25, "log10_per_second": {"r²SCAN+rVV10": -16.2, "HSE06-D3(BJ)": -19.3, "rev-vdW-DF2": -14.8, "RPBE": -16.1, "ωB97M-V on a cluster": -20.0}, "spread_in_decades": 5.2}, {"celsius": 250, "log10_per_second": {"r²SCAN+rVV10": -3.7, "HSE06-D3(BJ)": -5.5, "rev-vdW-DF2": -2.9, "RPBE": -3.7, "ωB97M-V on a cluster": -5.9}, "spread_in_decades": 3.0}, {"celsius": 600, "log10_per_second": {"r²SCAN+rVV10": 3.0, "HSE06-D3(BJ)": 1.9, "rev-vdW-DF2": 3.4, "RPBE": null, "ωB97M-V on a cluster": 1.7}, "spread_in_decades": 1.7}]}, {"of": "Backwards from the path's end over the saddle. The molecule can desorb instead, so this doesn't rank gases by how readily they react.", "rates": [{"celsius": 25, "log10_per_second": {"r²SCAN+rVV10": -14.6, "HSE06-D3(BJ)": -15.8, "rev-vdW-DF2": -12.1, "RPBE": null, "ωB97M-V on a cluster": -19.7}, "spread_in_decades": 7.6}, {"celsius": 250, "log10_per_second": {"r²SCAN+rVV10": -3.4, "HSE06-D3(BJ)": -4.1, "rev-vdW-DF2": -1.9, "RPBE": null, "ωB97M-V on a cluster": -6.3}, "spread_in_decades": 4.4}, {"celsius": 600, "log10_per_second": {"r²SCAN+rVV10": 2.7, "HSE06-D3(BJ)": 2.2, "rev-vdW-DF2": null, "RPBE": null, "ωB97M-V on a cluster": 0.9}}]}]}, "notes": ["A separate search over sites and conformers found no product of this equation alone that lies more than 0.05 eV below this path's."], "states": {"about": "All of these are r²SCAN+rVV10's, unless a key names another method. An atom's number is its place in the cell, and a bonded neighbour is any atom within about 1.3 times the sum of the covalent radii, which at a saddle can be a mere contact. Energies count from the surface before the step, with any arriving gas far away. An imaginary wavenumber is from DFT's curvature along a direction that the optimiser's model gave, so its size is roughly a lower limit. Stiff vibrations are the harmonic ones above 1300 cm⁻¹, of the atoms around the reacting bonds alone. A slab's gap and edges are those of the whole thin slab at its k-points, surface states and underside included, so they aren't the material's own. Those points omit Γ, so they can overstate even the slab's gap, and serve only to compare states. Where a molecule has no bound empty level, its LUMO is a state of its box. The dipole is the whole cell's, and is positive where its positive end is on top. Bader's charges are left out where their basins were doubtful, and on a slab with covalent bonds between like atoms, where their signs can mislead. Hirshfeld's are on another scale, and are usually several times smaller. ", "in_order": [{"state": "the surface before the step", "is": "a minimum", "lengths_Å": {"Ge72–Ge46": 2.42}, "stiff_vibrations_per_cm": [2099, 3738, 3793], "bonded_neighbours_Å": {"Ge46": "Ge72 2.42, Ge37 2.44, Ge39 2.44, Ge40 2.44", "Ge72": "H73 1.53, O76 1.79, O74 1.79, Ge46 2.42"}, "hirshfeld_charges_e": {"Ge46": 0.0, "Ge72": 0.38}, "gap_eV": {"r²SCAN+rVV10": 1.49, "HSE06-D3(BJ)": 1.82}, "band_edges_from_the_vacuum_eV": {"r²SCAN+rVV10": {"highest_filled": -4.74, "lowest_empty": -3.25}, "HSE06-D3(BJ)": {"highest_filled": -4.92, "lowest_empty": -3.1}}, "dipole_e_Å": -0.03}, {"state": "the arriving gas", "is": "a molecule of HF", "lengths_Å": {"F78–H79": 0.92}, "stiff_vibrations_per_cm": [4055], "bonded_neighbours_Å": {"F78": "H79 0.92", "H79": "F78 0.92"}, "hirshfeld_charges_e": {"F78": -0.22, "H79": 0.22}, "homo_lumo_gap_eV": {"r²SCAN+rVV10": 9.72, "HSE06-D3(BJ)": 10.73}}, {"state": "the adsorbed complex", "is": "a minimum off the path, the lowest that was found with the gas whole, which may lie at another site", "energy_eV": -0.58, "lengths_Å": {"F78–H79": 0.97, "H79–O74": 1.56, "F78–H77": 2.03}, "stiff_vibrations_per_cm": [2105, 3084, 3680, 3746], "bonded_neighbours_Å": {"O74": "H75 0.97, Ge72 1.83", "H77": "O76 0.97", "F78": "H79 0.97", "H79": "F78 0.97"}, "hirshfeld_charges_e": {"O74": -0.26, "H77": 0.12, "F78": -0.21, "H79": 0.12}, "gap_eV": {"r²SCAN+rVV10": 1.47, "HSE06-D3(BJ)": 1.81}, "dipole_e_Å": -0.37}, {"state": "the path's start", "is": "a minimum", "energy_eV": -0.23, "lengths_Å": {"Ge72–F78": 3.2, "Ge46–H79": 4.08, "F78–H79": 0.94, "Ge72–Ge46": 2.44}}, {"state": "the saddle", "is": "a saddle", "energy_eV": 1.27, "lengths_Å": {"Ge72–F78": 2.09, "Ge46–H79": 1.76, "F78–H79": 1.34, "Ge72–Ge46": 2.85}, "angles_deg": {"H79–F78–Ge72": 60, "Ge46–Ge72–F78": 76, "F78–H79–Ge46": 174, "Ge72–Ge46–H79": 39}, "imaginary_wavenumber_per_cm": 872, "stiff_vibrations_per_cm": [2182, 3690, 3783], "bonded_neighbours_Å": {"Ge46": "H79 1.76, Ge40 2.44, Ge37 2.44, Ge39 2.45, Ge72 2.85", "Ge72": "H73 1.52, H79 1.84, O74 1.76, O76 1.79, F78 2.09, Ge46 2.85", "F78": "Ge72 2.09", "H79": "Ge46 1.76, Ge72 1.84"}, "hirshfeld_charges_e": {"Ge46": 0.03, "Ge72": 0.48, "F78": -0.24, "H79": 0.0}, "gap_eV": {"r²SCAN+rVV10": 1.49, "HSE06-D3(BJ)": 1.83}, "dipole_e_Å": -0.14}, {"state": "the path's end", "is": "a minimum", "energy_eV": -0.34, "lengths_Å": {"Ge72–F78": 1.75, "Ge46–H79": 1.54, "F78–H79": 2.74, "Ge72–Ge46": 4.19}, "stiff_vibrations_per_cm": [2050, 2223, 3775, 3803], "bonded_neighbours_Å": {"Ge46": "H79 1.54, Ge37 2.43, Ge39 2.44, Ge40 2.44", "Ge72": "H73 1.51, F78 1.75, O76 1.75, O74 1.76", "F78": "Ge72 1.75", "H79": "Ge46 1.54"}, "hirshfeld_charges_e": {"Ge46": 0.06, "Ge72": 0.58, "F78": -0.21, "H79": -0.07}, "gap_eV": {"r²SCAN+rVV10": 1.48, "HSE06-D3(BJ)": 1.82}, "dipole_e_Å": 0.16}, {"state": "the surface after the step", "is": "a minimum", "lengths_Å": {"Ge46–H79": 1.54}, "stiff_vibrations_per_cm": [2037], "bonded_neighbours_Å": {"Ge46": "H79 1.54, Ge39 2.44, Ge40 2.44, Ge37 2.44", "H79": "Ge46 1.54"}, "hirshfeld_charges_e": {"Ge46": 0.05, "H79": -0.06}, "gap_eV": {"r²SCAN+rVV10": 1.49, "HSE06-D3(BJ)": 1.82}, "band_edges_from_the_vacuum_eV": {"r²SCAN+rVV10": {"highest_filled": -4.69, "lowest_empty": -3.2}, "HSE06-D3(BJ)": {"highest_filled": -4.87, "lowest_empty": -3.05}}, "dipole_e_Å": 0.0}, {"state": "the leaving gas", "is": "a molecule of GeH₃O₂F", "lengths_Å": {"Ge72–F78": 1.74}, "stiff_vibrations_per_cm": [2225, 3799, 3806], "bonded_neighbours_Å": {"Ge72": "H73 1.51, F78 1.74, O76 1.75, O74 1.76", "F78": "Ge72 1.74"}, "hirshfeld_charges_e": {"Ge72": 0.59, "F78": -0.26}, "homo_lumo_gap_eV": {"r²SCAN+rVV10": 7.22, "HSE06-D3(BJ)": 8.14}}]}, "structures": {"about": "Positions in Å of the reacting groups and the atoms that hold them, with the vacuum along +z. The minima and saddles are r²SCAN+rVV10's. The slab is periodic in its plane, so two bonded atoms may be printed a cell apart.", "the path's start": "Ge37 2.00 8.08 14.05; Ge39 4.02 4.62 14.07; Ge40 6.00 8.06 14.07; Ge46 3.99 6.92 14.87; Ge72 4.01 7.12 17.30; H73 2.76 6.64 18.06; O74 5.51 6.39 17.92; H75 5.37 5.46 18.11; O76 4.12 8.85 17.68; H77 4.98 9.21 17.43; F78 3.84 3.97 17.85; H79 3.15 3.73 17.27", "the saddle": "Ge37 1.99 8.10 14.10; Ge39 4.01 4.60 14.02; Ge40 6.02 8.09 14.09; Ge46 4.01 6.92 14.82; Ge72 3.95 7.41 17.63; H73 2.57 7.21 18.25; O74 5.46 7.39 18.53; H75 5.71 6.47 18.69; O76 3.95 9.12 17.13; H77 4.85 9.47 17.17; F78 4.16 5.33 17.47; H79 4.09 6.08 16.36", "the path's end": "Ge37 2.01 8.08 14.03; Ge39 4.01 4.61 14.07; Ge40 6.00 8.08 14.11; Ge46 3.99 6.93 14.85; Ge72 5.83 6.70 18.60; H73 4.46 6.46 19.21; O74 7.22 6.45 19.65; H75 7.58 5.57 19.54; O76 5.90 8.33 17.98; H77 6.81 8.58 17.74; F78 6.05 5.55 17.31; H79 3.89 6.95 16.38"}, "run_times": ["relaxations with the learned potential PET-MAD and D3(BJ) (77 atoms): 61 s on 8 vCPUs (AMD EPYC).", "search for the step's paths with the learned potential PET-MAD and D3(BJ) (79 atoms): 1,888 s on 16 vCPUs (AMD EPYC).", "starts for a second search with the learned potential PET-MAD and D3(BJ) (79 atoms): 359 s on 8 vCPUs (AMD EPYC).", "searches for saddles and their ends with a learned potential, and not DFT (79 atoms): 83 s on one shared H100.", "single points on a second search's paths with the learned potential PET-MAD and D3(BJ) (79 atoms): 123 s on 4 vCPUs (AMD EPYC).", "search for the lowest product with the learned potential PET-MAD and D3(BJ) (79 atoms): 94 s on 16 vCPUs (AMD EPYC).", "first guesses at the step's saddles with the learned potential PET-MAD and D3(BJ) (79 atoms): 284 s on 16 vCPUs (AMD EPYC).", "relaxations with a learned potential, and not DFT (72 atoms): 13 s on one shared H100.", "checks of the proposed structures with the learned potential PET-MAD and D3(BJ) (79 atoms): 35 s on 8 vCPUs (Intel Xeon).", "single points of a molecule or a capped cluster in HSE06-D3(BJ), ωB97M-V, r²SCAN+rVV10, in a triple-zeta basis, in PySCF, 4 runs (19 to 21 atoms): 130 to 189 s each on 16 vCPUs (AMD EPYC, Intel Xeon).", "single points of a molecule or a capped cluster in HSE06-D3(BJ), ωB97M-V, r²SCAN+rVV10, in a triple-zeta basis, in PySCF, 3 runs (2 to 14 atoms): 10 to 76 s each on 8 vCPUs (AMD EPYC, Intel Xeon)."]}